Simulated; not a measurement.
{"formula": "TiCuZn", "space_group": "P-6m2", "property": "relaxed structure and formation energy", "method": {"name": "r²SCAN", "program": "dft", "known_error": "On alloys and other crystals with few anions or none in our tests, it missed measured formation enthalpies by 0.05 eV per atom and volumes by 1.5% on average. Its competing phases and elements may have used any of our builds. Put on one zero, their energies agreed within 0.13 meV per atom in nine of ten, but about one magnetic run in fifty ended in another state."}, "notes": ["A learned potential took the relaxation's first steps, and DFT finished it. No distortion of lower symmetry was looked for, except any that an order of spins or orbitals brings, so the crystal may be unstable against one.", "The hull is built from a list of measured and predicted phases of these elements, in the same method. Most of those were relaxed by a learned potential and then loosely by DFT, which in a few left the potential's cell as it was.", "In our tests the cohesive energies of 22 transition metals missed by 0.4 eV per atom on average, and a compound carries its elements' errors in proportion.", "The states at the Fermi level are averaged over about 0.1 eV.", "The formation energy is relative to ω-Ti (lower in r²SCAN than its usual form), fcc Cu and hcp Zn.", "Our list of phases has no other structure of this formula, so none was compared."], "values": {"formation_energy_eV_per_atom": -0.161, "energy_above_hull_meV_per_atom": 53, "cohesive_energy_eV_per_atom": 3.51, "band_gap_eV": 0.0, "states_at_fermi_level_per_eV_per_atom": 0.59, "unenhanced_sommerfeld_coefficient_mJ_per_K2_per_mol_of_atoms": 1.4, "density_g_per_cm3": 7.1, "volume_Å3_per_atom": 13.78, "magnetic_order": "none", "dimensions_of_bonding": 3, "is_polar": false, "nearest_neighbours_Å": {"Cu–Zn": 2.46, "Ti–Ti": 2.62}, "neighbours": {"Ti": "2 Ti at 2.62 Å, 6 Zn at 2.79 Å and 6 Cu at 2.79 Å", "Cu": "3 Zn at 2.46 Å, 2 Cu at 2.62 Å and 6 Ti at 2.79 Å", "Zn": "3 Cu at 2.46 Å, 2 Zn at 2.62 Å and 6 Ti at 2.79 Å"}, "lowest_mixture_of_other_formulas": [{"formula": "TiCu2Zn", "space_group": "Fm-3m", "share_of_atoms": 0.667, "formation_energy_eV_per_atom": -0.19, "structure_is_from": "the Materials Project"}, {"formula": "TiZn", "space_group": "P4/mmm", "share_of_atoms": 0.333, "formation_energy_eV_per_atom": -0.263, "structure_is_by_analogy": true}], "energy_above_that_mixture_meV_per_atom": 53}, "structure": {"cell": {"a": 4.269, "c": 2.619}, "sites": [["Ti", "1a", 0, 0, 0], ["Cu", "1d", "1/3", "2/3", 0.5], ["Zn", "1f", "2/3", "1/3", 0.5]], "relaxed_in": "r²SCAN", "before_relaxation": {"source": "a calculated one from the Alexandria database", "space_group": "P-6m2", "cell": {"a": 4.313, "c": 2.64}, "sites": [["Ti", "1a", 0, 0, 0], ["Cu", "1d", "1/3", "2/3", 0.5], ["Zn", "1f", "2/3", "1/3", 0.5]]}}, "notes_on_the_results": {"notes": ["The relaxed crystal is itself among the listed phases, one from Alexandria.", "No lower state came from starting with parallel or opposed spins."]}, "run_times": {"relaxation_and_ground_state": ["The learned potential PET-MAD, first guess at the structure, which DFT may not use (3 atoms): 10 s on 4 vCPUs (AMD EPYC).", "r²SCAN single point, 10 runs: from 5 s (3 atoms, 896 k-points, light settings) to 21 s (6 atoms, 512 k-points, spin-polarised, light settings) on 4 vCPUs (AMD EPYC), summing to 93 s.", "r²SCAN relaxation (3 atoms, 1,134 k-points, 6 steps): 12 s on 4 vCPUs (AMD EPYC).", "r²SCAN relaxation (3 atoms, 6,400 k-points, 5 steps): 10 s on 16 vCPUs (AMD EPYC).", "r²SCAN single point with band energies (3 atoms, 1,215 k-points, bands at 371 k-points): 10 s on 4 vCPUs (AMD EPYC).", "Together these used 11 vCPU-minutes."]}}